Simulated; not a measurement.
{"formula": "Cs2MoO2S2", "space_group": "P2_1/c", "property": "spin–orbit splittings at the band edges", "method": {"name": "r²SCAN with spin–orbit coupling", "program": "dft", "known_error": "In our tests on 11 semiconductors with no atom heavier than tellurium, r²SCAN's split-off energies were typically 5% under the measured ones (in Carrier and Wei, arXiv:cond-mat/0403409), while its gaps are usually too narrow, and its spin splittings have had only one test against measurement (Sakano et al., arXiv:1205.3005)."}, "notes": ["The bands, and so the gap, were made self-consistent with spin–orbit coupling, with no atom moved.", "The crystal has an inversion, which with time reversal keeps every level twofold, so no band's spins are split.", "Coordinates of k are in the reciprocal axes of the conventional cell.", "The remaining notes are on the crystal's structure and ground state.", "The gap in r²SCAN+rVV10 is typically 20 to 30% too narrow, by our tests."], "values": {"r²SCAN_gap_without_the_coupling_eV": 2.7, "r²SCAN_gap_with_the_coupling_eV": 2.7, "valence_top_at": "Γ", "conduction_bottom_at": "near k = (0.33, 0, −0.67)", "valence_spin_splitting_meV": 0, "valence_spin_splitting_coefficient_α_eV_Å": 0, "conduction_spin_splitting_meV": 0, "conduction_spin_splitting_coefficient_α_eV_Å": 0}, "structure": {"cell": {"a": 7.014, "b": 8.845, "c": 14.189, "beta": 116.24}, "sites": [["Cs", "4e", 0.1563, 0.1953, 0.4495], ["Cs", "4e", 0.3418, 0.52, 0.6968], ["Mo", "4e", 0.2222, 0.7189, 0.4131], ["O", "4e", 0.151, 0.5411, 0.4396], ["O", "4e", 0.408, 0.7088, 0.3626], ["S", "4e", 0.0667, 0.1578, 0.6972], ["S", "4e", 0.366, 0.6544, 0.0638]], "relaxed_in": "r²SCAN+rVV10", "starting_structure": "a calculated one from the Materials Cloud three-dimensional crystals database, as copied in the data set Massive Atomic Diversity"}, "ground_state": {"method": "r²SCAN+rVV10", "program": "dft", "energy_above_hull_meV_per_atom": 7, "magnetic_order": "none"}, "notes_on_the_results": {"notes": ["Without the coupling, neither edge is a threefold level that lies clear of the other bands, so no split-off energy is given.", "The remaining notes are on the crystal's structure and ground state.", "The crystal lies 7 meV per atom above another structure of this formula, one from the Materials Project in space group C2/c."]}, "run_times": {"this_property": ["r²SCAN single point (28 atoms, 18 k-points): 25 s on 4 vCPUs (AMD EPYC).", "r²SCAN single point (28 atoms, 48 k-points): 19 s on 16 vCPUs (AMD EPYC).", "r²SCAN single point with band energies, 2 runs (28 atoms, 18 k-points): 19 s (bands at 23 k-points) and 20 s (bands at 55 k-points) on 16 vCPUs (AMD EPYC).", "r²SCAN+SOC single point with band energies (28 atoms, 18 k-points, with a search for the band edges over many further k-points): 40 s on 16 vCPUs (AMD EPYC).", "Together these used 28 vCPU-minutes."]}}